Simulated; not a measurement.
{"formula": "La2PdS3", "space_group": "C2/c", "property": "phonon spectrum", "method": {"name": "harmonic phonons by finite displacements in r²SCAN+rVV10", "program": "The DFT code for the forces and phonopy 4.13 for the interpolation, with our own scripts for the force constants and sums", "known_error": "In our tests of r²SCAN on insulators without moments, the highest optical frequency at Γ, without any longitudinal shift, was typically 1.3% from the measured one (91 crystals) and the entropy at 298 K 1.2% (62), with nine in ten within about 6 and 4%, but one soft polar mode was 30% too low."}, "notes": ["The force constants are from frozen waves at 6 distinct wavevectors, on a superlattice that is at least 14 Å across.", "The LO–TO splitting is from Born charges and ε∞ found by perturbation theory with r²SCAN.", "The optical frequencies at Γ are without the shift of the longitudinal modes.", "The sums over the modes are given whether or not the crystal survives to each temperature, and leave out anharmonicity and thermal expansion.", "An instability between the calculated wavevectors could be missed, as could a weak one to a uniform strain.", "The Debye temperature is that of a Debye spectrum with the same mean frequency, and can lie far from the usual one, which rests on the sound waves.", "Wavevectors q are in the reciprocal axes of the conventional cell.", "The remaining notes are on the crystal's structure and ground state.", "The gap in r²SCAN+rVV10 is typically 20 to 30% too narrow, by our tests."], "caution": "Some of these results are doubtful; see the notes after them.", "structure": {"cell": {"a": 12.976, "b": 7.177, "c": 7.251, "beta": 116.77}, "sites": [["La", "8f", 0.1434, 0.1957, 0.1595], ["Pd", "4e", 0, 0.507, 0.25], ["S", "4e", 0, 0.9447, 0.25], ["S", "8f", 0.1988, 0.4939, 0.4598]], "relaxed_in": "r²SCAN+rVV10", "starting_structure": "a calculated one from the Alexandria database"}, "values": {"has_imaginary_modes": false, "highest_frequency_cm-1": 346, "optical_frequencies_at_gamma_cm-1": [27, 63, 70, 71, 76, 82, 86, 90, 100, 106, 118, 124, 130, 134, 149, 164, 166, 186, 196, 199, 206, 219, 221, 225, 243, 244, 262, 273, 287, 314, 317, 326, 341], "highest_longitudinal_frequency_at_gamma_cm-1": 346, "frequencies_at_zone_boundary_cm-1": {"q = (1, 0, 0)": [20, 36, 53, 59, 60, 62, 65, 66, 74, 79, 83, 89, 100, 105, 115, 126, 166, 170, 172, 178, 186, 195, 198, 201, 217, 220, 232, 240, 253, 269, 278, 291, 315, 326, 329, 336], "q = (1/2, 1/2, 0)": [35, 49, 53, 58, 62, 71, 71, 77, 78, 82, 97, 98, 110, 117, 121, 124, 125, 141, 173, 176, 186, 195, 198, 215, 221, 227, 230, 234, 261, 274, 282, 291, 316, 324, 328, 336], "q = (0, 0, 1/2)": [40, 40, 54, 54, 64, 64, 74, 74, 89, 89, 98, 98, 113, 113, 118, 118, 131, 131, 186, 186, 192, 192, 211, 211, 217, 217, 239, 239, 260, 260, 289, 289, 320, 320, 332, 332], "q = (1/2, 1/2, 1/2)": [41, 42, 54, 54, 56, 57, 70, 76, 79, 82, 86, 86, 108, 108, 126, 132, 140, 148, 184, 197, 200, 201, 205, 212, 221, 221, 244, 244, 260, 261, 266, 277, 317, 322, 332, 333], "q = (1, 0, 1/2)": [42, 42, 57, 57, 66, 66, 69, 69, 81, 81, 99, 99, 113, 113, 115, 115, 137, 137, 190, 190, 193, 193, 207, 207, 220, 220, 244, 244, 264, 264, 278, 278, 320, 320, 331, 331]}, "dispersion_cm-1": {"(ζ, 0, 0)": {"ζ = 0": [0, 0, 0, 27, 63, 71, 71, 76, 82, 86, 90, 100, 106, 124, 129, 130, 149, 149, 165, 166, 186, 199, 199, 206, 219, 221, 225, 243, 262, 273, 277, 287, 314, 317, 326, 345], "ζ = 1/2*": [10, 21, 39, 63, 68, 69, 69, 72, 78, 80, 88, 90, 99, 107, 113, 144, 159, 160, 166, 172, 186, 195, 199, 203, 216, 221, 229, 242, 257, 273, 276, 289, 316, 322, 324, 342], "ζ = 1": [20, 36, 53, 59, 60, 62, 65, 66, 74, 79, 83, 89, 100, 105, 115, 126, 166, 170, 172, 178, 186, 195, 198, 201, 217, 220, 232, 240, 253, 269, 278, 291, 315, 326, 329, 336]}, "(0, ζ, 0)": {"ζ = 0": [0, 0, 0, 27, 63, 70, 71, 76, 85, 86, 90, 100, 106, 118, 124, 130, 134, 149, 164, 166, 186, 196, 205, 219, 221, 225, 243, 244, 256, 262, 287, 297, 315, 317, 326, 341], "ζ = 1/2*": [24, 43, 49, 58, 60, 65, 72, 80, 84, 92, 92, 95, 104, 115, 116, 125, 130, 139, 173, 177, 185, 197, 199, 213, 219, 229, 232, 249, 250, 275, 284, 290, 314, 326, 327, 337], "ζ = 1": [20, 36, 53, 59, 60, 62, 65, 66, 74, 79, 83, 89, 100, 105, 115, 126, 166, 170, 172, 178, 186, 195, 198, 201, 217, 220, 232, 240, 253, 269, 278, 291, 315, 326, 329, 336]}, "(0, 0, ζ)": {"ζ = 0": [0, 0, 0, 27, 63, 71, 72, 76, 82, 86, 90, 100, 106, 124, 124, 130, 135, 149, 166, 166, 186, 199, 205, 206, 219, 225, 231, 243, 262, 273, 287, 300, 314, 317, 326, 343], "ζ = 1/4*": [25, 29, 37, 53, 63, 70, 76, 78, 80, 83, 94, 98, 105, 115, 116, 129, 138, 142, 174, 177, 191, 195, 202, 210, 218, 224, 230, 249, 255, 272, 284, 297, 317, 318, 327, 340], "ζ = 1/2": [40, 40, 54, 54, 64, 64, 74, 74, 89, 89, 98, 98, 113, 113, 118, 118, 131, 131, 186, 186, 192, 192, 211, 211, 217, 217, 239, 239, 260, 260, 289, 289, 320, 320, 332, 332]}}, "density_of_states": {"bin_width_cm-1": 20, "percent_of_modes": [0, 3, 8, 12, 10, 7, 5, 4, 3, 9, 8, 6, 5, 5, 3, 3, 8, 0]}, "mean_frequency_cm-1": 167, "mean_frequency_by_element_cm-1": {"La": 109, "Pd": 90, "S": 232}, "debye_temperature_of_the_mean_frequency_K": 321, "widest_gap_cm-1": 14, "branch_groups": [{"branches": 32, "range_cm-1": [0, 300], "kinetic_energy_percent": {"S": 45, "La": 37, "Pd": 17}}, {"branches": 4, "range_cm-1": [314, 346], "kinetic_energy_percent": {"S": 88, "Pd": 11}}], "zero_point_energy_meV_per_atom": 31.1, "vibrational_free_energy_meV_per_atom": {"50 K": 30, "100 K": 25, "200 K": 4, "298 K": -28, "600 K": -170, "1000 K": -416}, "vibrational_entropy_J_per_K_mol_atoms": {"50 K": 5.4, "100 K": 13.7, "200 K": 26.9, "298 K": 35.9, "600 K": 52.7, "1000 K": 65.3}, "isochoric_heat_capacity_J_per_K_mol_atoms": {"50 K": 8.5, "100 K": 15.8, "200 K": 21.6, "298 K": 23.3, "600 K": 24.5, "1000 K": 24.8}, "isochoric_specific_heat_at_298_K_J_per_g_K": 0.291, "mean_on_site_force_constant_N_per_m": {"La": 120, "Pd": 87, "S": 111}, "rms_displacement_along_one_axis_at_298_K_Å": null, "rms_displacement_along_one_axis_at_0_K_Å": null, "rms_displacement_by_axis_at_298_K_Å": null}, "ground_state": {"method": "r²SCAN+rVV10", "program": "dft", "energy_above_hull_meV_per_atom": 92, "magnetic_order": "none"}, "notes_on_the_results": {"notes": ["No mode is imaginary at the wavevectors that were calculated. Between them the interpolation dips to 7i cm⁻¹ in a few modes, which is probably its own error. Calculated directly at q = (0, 1/4, 0), where it gave 5i, the lowest mode is 5 cm⁻¹.", "The zone's boundary is listed only where a wave doubles the cell. The softest mode there has 49% of its kinetic energy on Pd and 42% on La. Pd moves furthest.", "The displacements are unsettled and may be far off, and the sums at 50 to 200 K are less sure than the rest, since they rest on the longest waves, which the interpolation makes too soft.", "The dispersion's lines are in the reciprocal axes of the conventional cell, and run from Γ up to the wave that doubles the primitive cell. A point with * is interpolated, which is least sure for the lowest branches, and can make a real mode imaginary. At ζ = 0 the longitudinal modes have their shift for that direction. Here the interpolation may well make the lowest modes too soft."]}, "run_times": {"this_property": ["r²SCAN+rVV10 single point, 96 runs: from 7 s (12 atoms, 128 k-points) to 4.8 min (96 atoms, 12 k-points) on 16 vCPUs, summing to 93 min.", "r²SCAN DFPT permittivity and Born charges with their ground state (12 atoms, 96 k-points, further k-points of its own for the field's response): 74 s on 16 vCPUs (Intel Xeon).", "phonopy, phonon spectrum and thermal properties from given force constants (12 atoms): 3 s on 4 vCPUs (AMD EPYC).", "phonopy, phonon density of states from given force constants (12 atoms): 2 s on 4 vCPUs (AMD EPYC).", "phonopy, phonon dispersion from given force constants (12 atoms): 1 s on 4 vCPUs (AMD EPYC).", "Together these used 25 vCPU-hours."]}}